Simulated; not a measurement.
{"formula": "LiSrCeCl6", "space_group": "P-31c", "property": "refractive index and optical absorption", "method": {"name": "r²SCAN+U by independent particles, moved to HSE06's gap, without excitons, local fields, phonons or spin–orbit coupling", "program": "dft", "known_error": "We have no test on magnets, and in our tests on 54 other crystals with direct gaps over 1.2 eV, it missed the refractive index measured below the gap by 3% on average."}, "notes": ["Spin–orbit coupling, which is left out, splits a partly filled f shell, and may change the gap and this spectrum markedly.", "The onsets share the error of HSE06's gap. We have no test on such magnets, and in our tests on 44 magnetic insulators of 3d metals HSE06 missed the measured gap by 0.7 eV on average.", "The remaining notes are on the crystal's structure and ground state.", "In our tests on UO₂, CeO₂ and CeF₃, the gap in r²SCAN+U was about 1 to 3 eV too narrow (against the measured gaps in Chen and Kaltsoyannis, J. Phys. Chem. C 126, 11426, 2022; Lukens et al., Chemical Science, 2023; and Itoh et al., Journal of Luminescence, 2009).", "r²SCAN+U can choose the wrong magnetic order, or give one to a crystal that really has none."], "caution": "Some of these results are doubtful; see the notes after them.", "values": {"refractive_index_at_long_wavelengths": 1.62, "electronic_permittivity": 2.61, "refractive_index_at_589_nm": 1.63, "refractive_index_at_589_nm_by_polarisation": {"across c": 1.64, "along c": 1.62}, "birefringence_at_long_wavelengths": 0.017, "birefringence_at_589_nm": 0.018, "abbe_number": 60, "onset_of_direct_absorption_at_1_per_μm_eV": 6.25, "onset_above_band_gap_eV": 1.42, "onset_of_direct_absorption_at_10_per_μm_eV": 7.8, "direct_absorption_at_589_nm_per_μm": 0, "efficiency_of_an_ideal_solar_cell_0.5_μm_thick_by_direct_absorption_percent": 0.0}, "structure": {"cell": {"a": 6.832, "c": 12.711}, "sites": [["Li", "2c", "1/3", "2/3", 0.25], ["Sr", "2b", 0, 0, 0], ["Ce", "2d", "2/3", "1/3", 0.25], ["Cl", "12i", 0.0186, 0.3587, 0.1315]], "relaxed_in": "r²SCAN+U (U = 1 eV on Ce)", "starting_structure": "a calculated one from the Alexandria database"}, "ground_state": {"method": "r²SCAN+U", "program": "dft", "energy_above_hull_meV_per_atom": 51, "magnetic_order": "ferromagnetic", "kind_of_order_is_decided_in_this_method": false}, "notes_on_the_results": {"notes": ["Every transition is moved up by 2.68 eV, which makes the least direct gap 4.83 eV, as in HSE06. That is also its band gap.", "The transition across r²SCAN+U's least direct gap, at M, is forbidden or nearly so: its Kane energy 2|p|²/m is under 0.01 eV. No transition at that point up to 3.0 eV higher has a mean Kane energy of 1 eV.", "Direct absorption that is under 1 per μm, but can still matter in a thick piece, begins at the least direct gap of 4.83 eV.", "Some polarisation reaches 1 per μm at 6.24 eV, and at 6.42 eV all of them do, a spread of 0.18 eV. By axis, it is first reached at 6.24 eV across c and 6.42 eV along c.", "Up to 12 eV, the mean ε₂, smoothed by 0.1 eV, has peaks of 0.22 at 6.5 eV, 3.0 at 9.1 eV and 4.9 at 10.6 eV.", "The shift exceeds the gap that it corrects, so the strength of the absorption near the edge is uncertain. Where that absorption is strong, the index is uncertain too, even at long wavelengths. In a magnet one shift for all transitions is crude, and those within an ion's own shell, which colour many such crystals, are missing. r²SCAN+U misplaces the f levels of Ce, so the transitions from or to them are unreliable.", "The remaining notes are on the crystal's structure and ground state.", "The magnetic order is undecided, since the lowest states are too close to rank with confidence."]}, "run_times": {"this_property": ["HSE06 single point with band energies (18 atoms, 18 k-points, bands at 2 k-points, spin-polarised): 3.3 min on 16 vCPUs (AMD EPYC).", "r²SCAN+U single point with independent-particle optics, 2 runs (18 atoms, 75 k-points, spin-polarised): 48 s (1 k-point for the optics, 68 empty bands) and 6.1 min (125 empty bands, k·p interpolation between the k-points) on 16 vCPUs (Intel Xeon).", "Together these used 2.7 vCPU-hours."]}}